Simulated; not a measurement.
{"formula": "C14H15BrO3", "space_group": "P2_1", "property": "spin–orbit splittings at the band edges", "method": {"name": "r²SCAN with spin–orbit coupling", "program": "dft", "known_error": "In our tests on 11 semiconductors with no atom heavier than tellurium, r²SCAN's split-off energies were typically 5% under the measured ones (in Carrier and Wei, arXiv:cond-mat/0403409), while its gaps are usually too narrow, and its spin splittings have had only one test against measurement (Sakano et al., arXiv:1205.3005)."}, "notes": ["The bands, and so the gap, were made self-consistent with spin–orbit coupling, with no atom moved.", "Coordinates of k are in the reciprocal axes of the conventional cell.", "The remaining notes are on the crystal's structure and ground state.", "In a crystal of molecules, the gap in r²SCAN+rVV10 was typically 35 to 45% narrower than by G₀W₀ in our tests."], "structure": {"cell": {"a": 7.708, "b": 10.75, "c": 8.448, "beta": 116.17}, "sites": [["C", "2a", 0.0256, 0, 0.3384], ["C", "2a", 0.0509, 0.7408, 0.3542], ["C", "2a", 0.0944, 0.3008, 0.621], ["C", "2a", 0.1079, 0.4302, 0.6291], ["C", "2a", 0.1708, 0.9405, 0.3128], ["C", "2a", 0.1845, 0.8107, 0.3204], ["C", "2a", 0.2163, 0.3483, 0.101], ["C", "2a", 0.2432, 0.209, 0.1235], ["C", "2a", 0.3371, 0.7518, 0.2861], ["C", "2a", 0.3755, 0.6132, 0.3284], ["C", "2a", 0.4016, 0.4142, 0.2184], ["C", "2a", 0.4032, 0.1661, 0.0754], ["C", "2a", 0.4089, 0.7361, 0.8184], ["C", "2a", 0.4398, 0.8769, 0.833], ["H", "2a", 0.014, 0.1007, 0.3304], ["H", "2a", 0.0599, 0.6401, 0.3592], ["H", "2a", 0.1073, 0.1613, 0.0431], ["H", "2a", 0.2002, 0.2475, 0.5978], ["H", "2a", 0.1666, 0.3775, 0.9644], ["H", "2a", 0.2234, 0.4757, 0.6108], ["H", "2a", 0.2761, 0.9917, 0.2867], ["H", "2a", 0.2836, 0.1866, 0.2619], ["H", "2a", 0.3017, 0.7117, 0.8649], ["H", "2a", 0.3073, 0.9262, 0.7467], ["H", "2a", 0.3512, 0.7083, 0.6801], ["H", "2a", 0.3577, 0.1804, 0.9343], ["H", "2a", 0.4251, 0.0662, 0.1004], ["H", "2a", 0.4426, 0.3933, 0.3569], ["H", "2a", 0.4806, 0.9069, 0.9686], ["O", "2a", 0.371, 0.548, 0.1931], ["O", "2a", 0.417, 0.5745, 0.4753], ["O", "2a", 0.4432, 0.8077, 0.2384], ["Br", "2a", 0.0043, 0.4004, 0.1586]], "relaxed_in": "r²SCAN+rVV10", "starting_structure": "a measured one from the Crystallography Open Database"}, "values": {"r²SCAN_gap_without_the_coupling_eV": 3.07, "r²SCAN_gap_with_the_coupling_eV": 3.07, "valence_top_at": "zone-boundary point k = (0, 0, 0.5)", "conduction_bottom_at": "zone-boundary point k = (0, 0.5, 0)", "valence_spin_splitting_meV": 0, "valence_spin_splitting_coefficient_α_eV_Å": "under 0.05", "conduction_spin_splitting_meV": 0}, "ground_state": {"method": "r²SCAN+rVV10", "program": "dft", "energy_above_hull_meV_per_atom": 184, "magnetic_order": "none"}, "notes_on_the_results": {"notes": ["Without the coupling, neither edge is a threefold level that lies clear of the other bands, so no split-off energy is given.", "Spins at the valence edge: the band's two branches lie within 1 meV of each other. Near the zone-boundary point k = (0, 0, 0.5) they have no splitting that is linear in k, or one with a coefficient under 0.05 eV Å. The fit gives about 0.007, which is too small to be resolved here.", "Spins at the conduction edge: the band's two branches lie within 1 meV of each other. At the zone-boundary point k = (0, 0.5, 0) the level is fourfold, or nearly, so no one linear coefficient describes it."]}, "run_times": {"this_property": ["r²SCAN single point, 2 runs (66 atoms): 18 s (20 k-points) and 62 s (72 k-points) on 16 vCPUs (Intel Xeon).", "r²SCAN single point with band energies, 2 runs (66 atoms, 20 k-points): 45 s (bands at 36 k-points) and 1.7 min (bands at 70 k-points) on 16 vCPUs (Intel Xeon).", "r²SCAN+SOC single point with band energies (66 atoms, 20 k-points, with a search for the band edges over many further k-points): 3.8 min on 16 vCPUs (Intel Xeon).", "Together these used 2.0 vCPU-hours."]}}